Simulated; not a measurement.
{"formula": "Sr2Si2Se5", "space_group": "P2_1/c", "property": "point defect", "of": {"defect": "Se vacancy", "site": ["Se", "4e", 0.0937, 0.0845, 0.9386]}, "method": {"name": "HSE06 supercell at one k-point, with the atoms held where r²SCAN+rVV10 left them after a search in PBEsol, and corrected for its size", "program": "VASP 6.6.1, with our DFT code for the band gap and the permittivities, and pydefect 0.10.1 for the correction", "known_error": "Seven anion vacancies' levels were 0.5 eV from measured ones on average."}, "notes": ["Only the nearest neighbours are listed, so longer bonds may be left out.", "The remaining notes are on the crystal's structure and ground state.", "The gap in r²SCAN+rVV10 is typically 20 to 30% too narrow, by our tests."], "caution": "Some of these results are doubtful; see the notes after them.", "values": {"host_band_gap_eV": 2.85, "stable_charges": [2, 0, -2], "further_charges_may_be_stable": true, "transition_levels": [{"charges": "+2/0", "above_valence_band_eV": 0.76, "below_conduction_band_eV": 2.09}, {"charges": "0/-2", "above_valence_band_eV": 2.42, "below_conduction_band_eV": 0.43}]}, "structure": {"cell": {"a": 8.367, "b": 12.18, "c": 12.033, "beta": 130.97}, "sites": [["Sr", "4e", 0.0165, 0.1614, 0.4681], ["Sr", "4e", 0.4546, 0.6987, 0.521], ["Si", "4e", 0.161, 0.0507, 0.1583], ["Si", "4e", 0.49, 0.0174, 0.6911], ["Se", "4e", 0.0735, 0.2001, 0.2193], ["Se", "4e", 0.0937, 0.0845, 0.9386], ["Se", "4e", 0.2602, 0.5557, 0.9646], ["Se", "4e", 0.3311, 0.5086, 0.2872], ["Se", "4e", 0.4732, 0.7055, 0.7935]], "relaxed_in": "r²SCAN+rVV10", "starting_structure": "a guess, made by putting other elements into another crystal's structure, and relaxing or resizing it with learned potentials"}, "ground_state": {"method": "r²SCAN+rVV10", "program": "our DFT code", "energy_above_hull_meV_per_atom": 0, "magnetic_order": "none"}, "notes_on_the_results": {"notes": ["Charges from +2 to −2 were calculated, in a supercell of 72 atoms whose images lie 12.0 Å apart. There, at one mean-value k-point, away from Γ, VASP relaxed 18 defect structures with PBEsol, and then, with r²SCAN+rVV10, the best at each charge that the defect held. A relaxation stops, often at its first step in the second functional, once it is predicted to gain under 4 meV more in the first or 8 meV in the second, and that gain is counted. One that runs out of steps may have up to 50 meV left. The size correction (after Kumagai and Oba) uses a static permittivity of 10.3 to 12.6 by axis. Of three sites it is on the one that is lowest at a charge of 0, by 0.33 and 0.34 eV in PBEsol. Its other charges were started only there, and on another site its levels may differ. Of the five sites that Se has, only three were calculated.", "VASP then ran HSE06 on five of the defect's structures and on the perfect cell, with the atoms held. Those are the states that were stable in r²SCAN or might become so, and the hybrid hasn't tested any other charge. The valence-band top is the perfect cell's highest level, moved by r²SCAN's step from its k-point to the true top, and the gap of 2.8 eV is HSE06's by our DFT code.", "As the Fermi level rises through the gap, the defect's charge seems to go from +2 to 0, then −2. (+2/0) lies 0.76 eV above the valence-band top and 2.09 eV below the conduction-band bottom. It takes more than one electron at once (negative U), and there the charge +1 lies 0.27 eV higher. (0/−2) lies 2.42 eV above the valence-band top and 0.43 eV below the conduction-band bottom. It takes more than one electron at once, but there the charge −1 lies 0.04 eV higher, so near that a negative U isn't shown.", "Counting from the valence-band top, the study from r²SCAN+rVV10's energies, in the same gap, has (+2/0) at 0.67 eV; (0/−1) at 2.32 eV; (−1/−2) at 2.38 eV.", "At a charge of 0, its 2 nearest Si (at first 2.31 to 2.35 Å away) move about 0.15 Å inwards, and two Si have formed a bond of 2.40 Å. At a charge of −2, its 2 nearest Si (at first 2.31 to 2.35 Å away) move about 0.45 Å inwards. At a charge of +2, one Si atom nearby moves 1.2 Å away from the site, and then has 3 Se at 2.20 to 2.58 Å and 1 Si at 2.34 Å, while one other Si atom moves 1.0 Å away from the site, and 4 atoms have between them formed 2 Se–Si bonds of 2.38 to 2.58 Å.", "At a charge of +1, HSE06 leaves a force of 1.5 eV/Å, net of any in the perfect cell, on an atom of a localised state that misses being stable by 0.27 eV, so that state might gain up to some tenths of an eV by relaxing.", "The study in r²SCAN has these doubts, which the hybrid hasn't tested. A separate search, for the crystal's doping limits, found this defect lower, with a formation energy at the valence-band top of −1.42 eV at a charge of +4 and −1.09 eV at +2, though perhaps on another site. So a stable charge or a level may be missing or wrong here.", "HSE06 often makes so wide a gap too narrow, by a few tenths of an eV or, in the widest, by over 2 eV, so levels may lie further from one edge or both than is given, and one just inside the true gap may be missed."]}, "run_times": {"this_property": ["Our DFT code, r²SCAN single point (36 atoms, 12 k-points): 27 s on 4 vCPUs (AMD EPYC).", "Our DFT code, r²SCAN single point (36 atoms, 54 k-points): 24 s on 16 vCPUs (AMD EPYC).", "Our DFT code, r²SCAN single point with band energies, 4 runs (36 atoms): from 17 s (12 k-points, bands at 15 k-points) to 50 s (12 k-points, bands at 55 k-points) on 16 vCPUs, summing to 2.3 min.", "Our DFT code, HSE06 single point with band energies (36 atoms, 8 k-points, bands at 6 k-points): 12 min on 32 vCPUs (Intel Xeon).", "Our DFT code, r²SCAN DFPT Γ-point phonons, permittivity and Born charges with their ground state (36 atoms, 24 k-points, further k-points of its own for the field's response): 7.5 min on 16 vCPUs (Intel Xeon).", "pydefect, finite-size charge corrections, 20 runs: 2 to 4 s each on 4 vCPUs, summing to 49 s.", "Its runs, timed or not, include those on the perfect crystal, and the semilocal search for the defect's structures."]}}